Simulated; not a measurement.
{"formula": "La3AuZn2", "space_group": "P4/mmm", "property": "Mössbauer parameters", "of": {"nucleus": "197Au"}, "method": {"name": "r²SCAN", "program": "dft", "known_error": "Those of linear gold(I) were 11 to 38% too small, and those of square-planar gold(III) up to 1.9 mm/s off, most of all where the measured one is near zero."}, "notes": ["Spin–orbit coupling is left out, which can move the gradients at and beside Au. In our tests it moved some heavy elements' by next to nothing, and Bi's in Bi₂Se₃ by over half.", "The line was fitted to shifts from −1.47 to +2.45 mm/s, so one outside that range may be further off."], "values": {"sites": {"Au": {"isomer_shift_mm_per_s": null, "quadrupole_splitting_mm_per_s": -0.72, "Vzz_1e21_V_per_m2": -6.76, "asymmetry": 0, "Vzz_axis": "along c"}}}, "structure": {"cell": {"a": 3.78, "c": 11.157}, "sites": [["La", "1a", 0, 0, 0], ["La", "2g", 0, 0, 0.3324], ["Au", "1d", 0.5, 0.5, 0.5], ["Zn", "2h", 0.5, 0.5, 0.1605]], "relaxed_in": "r²SCAN", "starting_structure": "a calculated one from the Alexandria database"}, "ground_state": {"method": "r²SCAN", "program": "dft", "energy_above_hull_meV_per_atom": 14, "magnetic_order": "none"}, "notes_on_the_results": {"notes": ["The parameters are for atoms at rest. Velocities are for the γ ray of 77.3 keV. The splitting has the sign of eQVzz, for the ground level's tabulated quadrupole moment Q of +547 mb (Stone, IAEA, INDC(NDS)-0833, 2021).", "At Au the isomer shift comes out as +6.76 mm/s.", "By Löwdin's projections in the DFT code, Au's d orbitals hold 9.60 electrons, and dxy + dx²−y² − (dxz + dyz)/2 − dz² is 0.00, with z along the axis of Vzz. These counts move charge from anions to cations, so they compare only between sites with like neighbours, and to about 0.03 electron. A positive imbalance makes Vzz more positive, but uneven p orbitals, which aren't counted, often outweigh it.", "The isomer shift is against a source in Pt, from the density at the nucleus by a straight line that is fitted to the measured shifts of 12 sites. It misses those by nearly a fifth of their range, so the shift isn't given as a value."]}, "run_times": {"this_property": ["r²SCAN single point with electric field gradients (6 atoms, 2,420 k-points): 31 s on 4 vCPUs (Intel Xeon).", "r²SCAN single point with electric field gradients on a coarser k-mesh as a check (6 atoms, 1,152 k-points): 33 s on 4 vCPUs (Intel Xeon).", "r²SCAN single point (6 atoms, 588 k-points): 18 s on 4 vCPUs (AMD EPYC).", "Together these used 5.5 vCPU-minutes."]}}